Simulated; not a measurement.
{"formula": "AgInS2", "space_group": "R-3m", "property": "point defect", "of": {"defect": "interstitial H"}, "method": {"name": "DD-RSH-CAM supercell at one k-point, with the atoms held where r²SCAN left them after a search in PBEsol, and corrected for its size", "program": "VASP 6.6.1, with our DFT code for the band gap and the permittivities, and pydefect 0.10.1 for the correction", "known_error": "Hydrogen's levels were 0.13 eV from measured ones on average in eight semiconductors."}, "notes": ["Only its likeliest places were calculated, so a lower one may have been missed. Only the nearest neighbours are listed, so longer bonds may be left out.", "A shallow level's depth isn't the hybrid's own, since the model takes its mass and permittivity from the study in r²SCAN.", "The remaining notes are on the crystal's structure and ground state.", "The measured crystal that matches it was made under high pressure, and may be only metastable at normal pressure.", "A real form can lie above another if it is made at high pressure or temperature. DFT can also misrank two forms, as r²SCAN puts rutile above anatase, and hcp Co above bcc.", "r²SCAN puts Cu's and Ag's filled d levels too high, so such a compound's gap is typically 0.6 to 1.1 eV too narrow, and can close."], "caution": "Some of these results are doubtful; see the notes after them.", "structure": {"cell": {"a": 3.787, "c": 19.266}, "sites": [["Ag", "3a", 0, 0, 0], ["In", "3b", 0, 0, 0.5], ["S", "6c", 0, 0, 0.2442]], "relaxed_in": "r²SCAN", "starting_structure": "a calculated one from the Materials Project"}, "values": {"host_band_gap_eV": 1.16, "stable_charges": [1, 0], "transition_levels": [{"charges": "+1/0", "above_valence_band_eV": 1.15, "below_conduction_band_eV": 0.01, "kind": "shallow donor"}]}, "ground_state": {"method": "r²SCAN", "program": "our DFT code", "energy_above_hull_meV_per_atom": 44, "magnetic_order": "none"}, "notes_on_the_results": {"notes": ["Charges from +1 to −1 were calculated, in a supercell of 48 atoms whose images lie 10.2 Å apart. There, at one mean-value k-point, away from Γ, VASP relaxed eleven defect structures with PBEsol, and then, with r²SCAN, the best at each charge that the defect held. A relaxation stops, often at its first step in the second functional, once it is predicted to gain under 4 meV more in the first or 8 meV in the second, and that gain is counted. One that runs out of steps may have up to 50 meV left. The size correction (after Kumagai and Oba) uses a static permittivity of 17 to 28 by axis. Across a direct gap of only 0.43 eV that permittivity may be too large, and so the correction too small.", "VASP then ran DD-RSH-CAM on two of the defect's structures and on the perfect cell, with the atoms held. Those are the states that were stable in r²SCAN or might become so, and the hybrid hasn't tested any other charge. The valence-band top is the perfect cell's highest level, moved by r²SCAN's step from its k-point to the true top, and the gap of 1.2 eV is DD-RSH-CAM's by our DFT code. DD-RSH-CAM's share of exact exchange falls from 100% at short range to 11% at long range, which is the inverse of the crystal's electronic permittivity, and is half way between at 0.4 Å.", "As the Fermi level rises through the gap, the defect's charge goes from +1 to 0. (+1/0) is shallow: no deeper state of its electron was found, and a hydrogen-like model with a calculated band mass of 0.43 free-electron masses binds it by roughly 0.01 eV. No negative state was found to be stable in the gap.", "Counting from the valence-band top, the study from r²SCAN's energies, in HSE06's gap of 0.9 eV, has (+1/0) shallow, about 0.01 eV from the conduction-band bottom by a hydrogen-like model.", "At a charge of +1, it has 1 S at 1.38 Å.", "In DD-RSH-CAM some of the charge is in a band at a charge of 0, so that state is left out.", "These further numbers aren't settled. A state at a charge of 0 isn't counted, since some of the charge is in a band. If it is counted, then by DD-RSH-CAM's own states, at +1 and 0, (+1/0) lies 0.32 eV inside the conduction band. The energy of so spread an electron depends on the cell. At its one k-point, the perfect crystal's lowest empty level lies 0.62 eV above the conduction-band bottom, and the electron gains up to 0.20 eV by exchange with itself.", "The remaining notes are on the crystal's structure and ground state.", "The crystal lies 44 meV per atom above another structure of this formula, a measured one (COD 1509402) in space group I-42d."]}, "run_times": {"this_property": ["Our DFT code, r²SCAN DFPT permittivity and Born charges with their ground state (4 atoms, 500 k-points, 2,916-point k-mesh for the density and further k-points of its own for the field's response): 25 s on 16 vCPUs (AMD EPYC).", "Our DFT code, RPA@r²SCAN dielectric matrix at one q-point with its ground state (4 atoms, 4 k-points, 716 empty bands, 150 eV screening cutoff): 6 s on 4 vCPUs (AMD EPYC).", "Our DFT code, DD-RSH-CAM single point (4 atoms, 196 k-points): 28 s on 16 vCPUs (Intel Xeon).", "Our DFT code, DD-RSH-CAM's screened stand-in single point with band energies (4 atoms, 196 k-points, bands at 2 k-points): 25 s on 16 vCPUs (AMD EPYC).", "Our DFT code, r²SCAN single point (4 atoms, 108 k-points): 2 s on 4 vCPUs (AMD EPYC).", "Our DFT code, HSE06 single point with band energies (4 atoms, 196 k-points, bands at 2 k-points): 20 s on 16 vCPUs (AMD EPYC).", "Our DFT code, HSE06 single point (4 atoms, 196 k-points): 10 s on 16 vCPUs (AMD EPYC).", "Our DFT code, r²SCAN single point with band energies (4 atoms, 256 k-points, bands at 4 k-points): 3 s on 4 vCPUs (AMD EPYC).", "Our DFT code, r²SCAN DFPT Γ-point phonons, permittivity and Born charges with their ground state (4 atoms, 500 k-points, 2,916-point k-mesh for the density and further k-points of its own for the field's response): 32 s on 16 vCPUs (AMD EPYC).", "pydefect, finite-size charge corrections, 12 runs: 2 to 3 s each on 4 vCPUs, summing to 27 s.", "Its runs, timed or not, include those on the perfect crystal, and the semilocal search for the defect's structures."]}}